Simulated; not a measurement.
{"formula": "Co3Si", "space_group": "P6_3/mmc", "property": "magnetocrystalline anisotropy and orbital moments", "method": {"name": "r²SCAN with spin–orbit coupling, in the projected form, by second variation, summed by tetrahedra, without the spins' canting", "program": "dft", "known_error": "On 20 ferromagnetic metals in our tests, given their measured structures and orders, it had the measured easy direction for 16 and the anisotropy constant within a factor of two for 10, but another order can reverse its sign. r²SCAN has no unique form for spins that can tilt. On 60 random magnets with small cells, in the DFT code but with smearing, older PAW data and coarser k-meshes, the spin–orbit part in its multicollinear form, which we trust less, differed from the projected form's by a median of 21%, and had the other sign for 6."}, "notes": ["The anisotropy is for 0 K, and includes the dipolar energy. We haven't tested the orbital moments against measurements.", "The remaining notes are on the crystal's structure and ground state.", "A real form can lie above another if it is made at high pressure or temperature. DFT can also misrank two forms, as r²SCAN puts rutile above anatase, and hcp Co above bcc.", "r²SCAN puts the magnetic metals Cr, Fe and Co too low in energy beside many of their compounds, so one that has been made can seem unstable, most of all where that element is among its competing phases.", "r²SCAN can give a metal moments that are too large, or that the real one lacks, and can choose the wrong order."], "values": {"anisotropy_constant_MJ_per_m3": -5.14, "anisotropy_energy_meV_per_magnetic_atom": -0.45, "easy_plane_at_right_angles_to": "c", "direction_is_clear_of_the_k_point_error": true, "field_that_turns_it_out_of_the_plane_T": 12, "spin_magnetisation_T": 1.09, "orbital_moments_μB": {"spins along c": {"Co": 0.038}, "spins along a": {"Co": 0.067}}}, "structure": {"cell": {"a": 4.91, "c": 4.058}, "sites": [["Co", "6h", 0.8311, 0.6622, 0.25], ["Si", "2c", "1/3", "2/3", 0.25]], "relaxed_in": "r²SCAN", "starting_structure": "a calculated one from the Materials Project"}, "ground_state": {"method": "r²SCAN", "program": "dft", "energy_above_hull_meV_per_atom": 96, "magnetic_order": "ferromagnetic"}, "notes_on_the_results": {"notes": ["Spin–orbit coupling is added to the collinear state by second variation. In r²SCAN the spin moments within atomic spheres are Co 1.43, Si −0.08 μB.", "The spins lie in the plane at right angles to c. Along c they cost 0.45 meV per magnetic atom more, so K = −5.14 MJ/m³, to within about 0.13 from the k-points and how they are summed.", "In meV per magnetic atom, the energy along a less that along c is made of −0.43 from spin–orbit coupling in second variation with smearing, −0.02 from removing the smearing and +0.00 from the dipolar fields between the atoms (without a sample's shape). Half the change in each element's spin–orbit energy is Co −0.42, Si +0.00. That splits what two elements cause together equally between them, and would add up to the first part if second order were exact.", "Orbital moments are means over a site's atoms, projected on orthogonalised (Löwdin) atomic orbitals, in second variation, and positive where parallel to the atom's spin.", "As a magnet it has no easy axis, and so no magnetic hardness.", "The dipolar part is summed over the spin density of the run without spin–orbit coupling. It leaves out each atom's field on itself, taking an atom to be all the points that lie nearest to it.", "In its projected form, r²SCAN sees the spin density only along the direction that is being tested, so a tilt of the spins away from that direction has no exchange field. Symmetry lets the spins cant when they lie along some of these directions. The projected form leaves out the energy of that canting, which can exceed the whole anisotropy, and reverse its sign.", "The finest k-mesh has 4,608 points. The directions' energies are summed on it by tetrahedra, which have no smearing but converge more slowly with the k-mesh. The density, the spin and orbital moments and the elements' shares have a Gaussian smearing of 0.1 eV. The PAW data and the cutoff, of 561 eV, are the defaults of the DFT code.", "The remaining notes are on the crystal's structure and ground state.", "The crystal lies 96 meV per atom above another structure of this formula, one built by analogy with a form of Fe₃Si, in space group Fm-3m."]}, "run_times": {"this_property": ["r²SCAN single point (8 atoms, 576 k-points, spin-polarised): 18 s on 4 vCPUs (Intel Xeon).", "NumPy and SciPy, dipolar sum over the spin density: 4 s on 4 vCPUs (Intel Xeon).", "r²SCAN single point with force-theorem magnetic anisotropy, continued from the converged state (8 atoms, 576 k-points, 4,608-point k-mesh for the non-self-consistent bands, spin-polarised): 3.0 min on 4 vCPUs (Intel Xeon).", "Together these used 13 vCPU-minutes."]}}